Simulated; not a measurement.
{"material": "amorphous Al₆₀Zr₂₆Mg₁₄ oxide", "nominal_atomic_percent": {"Al": 23.44, "Mg": 5.47, "O": 60.94, "Zr": 10.16}, "how_its_cells_were_made": "The learned potential PET-MAD-S 1.6 cooled 6 melts of about 101 atoms (starting temperature 3500 to 4000 K) at 76 to 89 K/ps, with its pressure corrected to DFT's, to 45% of their starting temperature, and then to 300 K in a few ps. VASP, in r²SCAN+rVV10 without spin, then relaxed each glass's atoms and volume at 0 K. Springs kept the hot anions from pairing. So fast a quench leaves more disorder than a real glass has, and the composition may really crystallise or unmix.", "cell": "Number 3 of 6. One cell's values scatter about the glass's.", "atoms_in_the_cell": {"Al": 24, "Mg": 6, "O": 62, "Zr": 10}, "structure": {"method": "A learned potential's quench, last relaxed in r²SCAN+rVV10 by our DFT code.", "cubic_cell_side_angstrom": 10.534, "positions_angstrom": {"Al": [[1.99, 2.9, 7.89], [9.49, 0.67, 1.3], [5.34, 4.08, 6.47], [8.82, 0.58, 8.69], [4.76, 0.13, 0.68], [10.13, 3.13, 9.72], [7.96, 2.05, 3.27], [10.0, 7.79, 0.83], [2.13, 0.62, 4.56], [1.67, 9.82, 1.59], [10.07, 9.91, 6.29], [7.44, 1.0, 5.95], [3.25, 9.3, 6.63], [4.39, 1.59, 6.78], [9.93, 5.55, 7.68], [8.32, 6.84, 3.1], [7.64, 9.0, 0.04], [3.48, 8.58, 3.02], [7.53, 5.59, 6.14], [1.24, 7.16, 5.96], [0.73, 9.09, 9.02], [2.83, 0.07, 9.36], [10.07, 5.05, 4.75], [3.34, 5.33, 1.88]], "Mg": [[2.4, 4.1, 4.64], [5.88, 9.96, 8.28], [1.16, 6.53, 2.66], [4.53, 7.94, 10.53], [7.4, 2.35, 0.61], [8.29, 8.09, 5.53]], "O": [[8.59, 1.63, 7.31], [8.25, 7.32, 0.11], [6.11, 7.43, 9.16], [4.22, 3.84, 0.99], [0.99, 6.17, 7.46], [0.04, 3.5, 4.2], [0.6, 0.73, 1.97], [3.08, 1.49, 8.19], [4.9, 3.07, 7.86], [7.57, 9.99, 9.14], [9.25, 2.54, 2.07], [6.64, 4.34, 5.32], [6.19, 9.32, 1.03], [7.07, 4.35, 10.5], [8.34, 9.97, 5.92], [5.07, 8.51, 3.78], [6.62, 2.99, 2.47], [4.44, 9.83, 9.59], [0.56, 0.62, 5.51], [7.96, 8.5, 3.51], [1.69, 3.19, 6.22], [7.9, 0.6, 2.16], [10.11, 10.04, 8.09], [2.6, 4.09, 9.01], [0.82, 8.32, 1.85], [10.42, 8.27, 5.89], [1.96, 4.51, 2.72], [5.8, 1.55, 10.43], [6.46, 7.06, 5.76], [2.82, 7.83, 5.84], [3.49, 6.95, 8.96], [4.24, 5.49, 6.03], [4.87, 8.85, 7.09], [1.42, 10.06, 10.31], [9.09, 1.64, 10.15], [3.47, 9.17, 1.34], [8.58, 2.03, 4.9], [9.68, 6.45, 2.11], [0.33, 7.53, 9.73], [8.71, 6.17, 4.72], [1.0, 5.97, 4.69], [3.28, 1.23, 0.2], [2.11, 6.1, 0.82], [2.29, 9.79, 3.48], [3.23, 6.82, 3.18], [9.5, 4.46, 6.36], [6.45, 1.05, 4.31], [3.37, 0.33, 5.82], [4.47, 2.78, 5.43], [4.55, 4.58, 3.31], [2.17, 9.45, 8.02], [5.97, 0.83, 6.94], [0.32, 2.52, 8.24], [9.26, 9.53, 0.64], [0.73, 3.38, 0.43], [6.73, 6.12, 2.97], [4.89, 0.64, 2.41], [8.51, 6.56, 7.46], [4.78, 6.3, 1.08], [9.53, 4.75, 9.19], [6.34, 5.26, 7.67], [2.59, 2.09, 3.62]], "Zr": [[7.54, 5.96, 9.28], [5.09, 6.39, 4.3], [6.01, 4.85, 1.6], [4.93, 6.93, 7.5], [0.82, 2.84, 2.31], [4.83, 2.34, 3.48], [1.89, 5.96, 9.47], [4.27, 2.74, 9.84], [10.19, 2.47, 6.12], [6.5, 9.84, 3.08]]}}, "density": {"method": "The volume that VASP's r²SCAN+rVV10 gave after the learned potential's quench.", "known_error": "It was 4% from the measured density (root mean square) in 45 oxide glasses and dense films.", "g_per_cm3": 3.83}, "thermal_conductivity": {"method": "Calculated by the harmonic theory of Allen and Feldman, in r²SCAN+rVV10 without spin, by our plane-wave PAW DFT code. That relaxed the cell's atoms again at its volume, to 0.003 eV/Å, and found its force constants by perturbation theory, at 500 eV and Γ. They were interpolated to 4×4×4 wavevectors, with the long-ranged forces of the Born charges. A mode's diffusivity sums its couplings to the others by the heat flux, and we gave that sum's delta function a Gaussian's standard deviation of 1.3 meV, which is four spacings of the lower half of the modes. The modes have Bose–Einstein statistics, and the structure is frozen at every temperature. Anharmonicity, the long free paths of sound waves, any electrons' heat and a film's interfaces are left out.", "known_error": "It usually reads low, and it failed its check on films. For about 55 bulk oxide glasses at room temperature, it gave a median 0.8 of the measured value, and 0.65 to 1.1 for eight in ten. About a quarter of those were measured as diffusivities, which we multiplied by our own heat capacities. For 19 oxide and nitride films the median was 0.8 too, but that range was 0.5 to 1.6, and it predicted the changes between one laboratory's films no better than assuming none. In–Zn and In–Ga–Zn oxides read 0.45 to 0.75, and no oxide of Hf or Zr could be checked. Other temperatures are nearly unchecked, and the cold values can be much lower still, as Si₃N₄'s was at 100 K.", "at_300_k_w_per_m_k": 1.19, "along_x_y_and_z_at_300_k_w_per_m_k": [1.23, 1.12, 1.21], "by_temperature_w_per_m_k": {"100 K": 0.487, "150 K": 0.745, "200 K": 0.941, "250 K": 1.08, "300 K": 1.19, "400 K": 1.32, "500 K": 1.4, "600 K": 1.44}}, "dielectric_response": {"method": "Perturbation theory in r²SCAN+rVV10 by our DFT code, on a shifted 2×2×2 mesh, with the ions' part from the harmonic modes at Γ. One soft mode can dominate that part in a cell.", "known_error": "These weren't themselves checked against measurements. In 356 oxide cells both constants were a median 2% above those of a method in VASP, whose static constant erred by about 25% against measured oxides. That one was 1.6 to 1.8 times too high for five of nine films with much La or Zr, and only 0.4 to 0.6 of the four highest measured constants, those of Nb₂O₅, SrTa₂O₆, LaLuO₃ and a bismuth borate.", "electronic_dielectric_constant": 3.32, "static_dielectric_constant": 13.6, "mean_born_charges_e": {"Al": 2.81, "Mg": 2.19, "O": -2.05, "Zr": 4.65}}, "run_times": ["r²SCAN+rVV10 relaxation, perturbation theory with a field and Allen–Feldman sums in our DFT code (102 atoms): 378 s on 16 vCPUs (AMD EPYC)."]}